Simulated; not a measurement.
{"formula": "MgCO3", "space_group": "P321", "property": "lattice thermal conductivity", "of": {"temperature_K": 600}, "method": {"name": "the phonons' Boltzmann equation with three-phonon, four-phonon and isotope scattering, and wave-like tunnelling between branches, on forces from r²SCAN", "program": "The DFT code, phono3py 4.13 and FourPhonon 1.3, with our own scripts for the force constants", "known_error": "In our test of r²SCAN near 300 K on 44 crystals that are bonded in three dimensions, it lay typically 13% above single crystals' measured values and 50% above polycrystals', and one in ten was off by a factor of 2."}, "notes": ["The crystal is taken as perfectly ordered, and any mixing of its elements on one kind of site, as in a solid solution, would usually lower the conductivity, and greatly if their masses differ widely.", "The conductivity is a mean over directions, for the perfect lattice as it is at 0 K, whether or not that survives to this temperature.", "The force constants were fitted to the forces in 92 randomly displaced supercells, with Born charges found by perturbation theory with r²SCAN.", "The strongest bonds set the cubic forces' share, which says little of a loosely held atom.", "The carriers' medians are weighted by the heat that each mode carries, and that of the free path needn't be the product of the other two. These medians follow whichever modes still carry the heat, so more scattering can raise them.", "Branches are counted from the lowest at each wavevector.", "The phonons' mesh has 567 wavevectors, and a listed mode's share of the heat is that of all its equivalent wavevectors together. The modes nearest Γ also stand for the longer waves that the mesh misses, so their shares, and those of the lowest frequencies, depend on the mesh. The four-phonon rates are sampled at random, so the lifetime and share of a mode that is scattered mostly that way can be far off.", "Tunnelling between branches is in the conductivity, and is left out of the shares of the heat and of the medians.", "An element's sites are numbered in the order in which the structure lists them.", "Wavevectors q are in the reciprocal axes of the conventional cell.", "The remaining notes are on the crystal's structure and ground state.", "The gap in r²SCAN is typically 20 to 30% too narrow, by our tests."], "structure": {"cell": {"a": 4.62, "c": 7.644}, "sites": [["Mg", "1a", 0, 0, 0], ["Mg", "2d", "1/3", "2/3", 0.3366], ["C", "1b", 0, 0, 0.5], ["C", "2d", "1/3", "2/3", 0.8262], ["O", "3f", 0.7221, 0, 0.5], ["O", "6g", 0.0566, 0.3875, 0.8266]], "relaxed_in": "r²SCAN", "starting_structure": "a guess, made by putting other elements into another crystal's structure, and relaxing or resizing it with learned potentials"}, "values": {"conductivity_W_per_m_K": 4.8, "conductivity_by_axis_W_per_m_K": {"a": 5.1, "b": 5.1, "c": 4.2}, "isotopically_pure_conductivity_W_per_m_K": 4.8, "conductivity_in_100_nm_grains_W_per_m_K": 4.3, "conductivity_by_axis_within_one_100_nm_grain_W_per_m_K": {"a": 4.7, "b": 4.7, "c": 3.6}, "frequency_below_which_heat_is_carried_in_100_nm_grains_cm-1": {"50%": 135, "90%": 268}, "percent_of_heat_by_the_lowest_three_branches_in_100_nm_grains": 61, "lattice_thermal_diffusivity_mm2_per_s": 1.3, "isochoric_heat_capacity_MJ_per_m3_K": 3.59, "heat_carriers": {"median_free_path_nm": 7.8, "median_speed_km_per_s": 4.2, "median_lifetime_ps": 1.8, "percent_of_heat_capacity_that_carries_half_the_heat": 1.8}, "frequency_below_which_heat_is_carried_cm-1": {"50%": 129, "90%": 254}, "percent_of_heat_by_frequency_cm-1": {"0 to 50": 9, "50 to 100": 31, "100 to 150": 24, "150 to 200": 16, "200 to 250": 9, "250 to 300": 4, "300 to 350": 2, "350 to 400": 1, "over 400": 5}, "percent_of_heat_by_branch": {"1": 21, "2": 23, "3": 21, "4": 10, "5": 4, "6": 1, "7 to 45": 20}, "modes_that_carry_the_most_heat": [{"branch": 3, "at": "q = (1/9, 0, 0)", "equivalent_wavevectors": 6, "frequency_cm-1": 85, "speed_km_per_s": 8.9, "lifetime_ps": 3.4, "percent_of_heat": 4.1}, {"branch": 3, "at": "q = (0, 0, 1/7)", "equivalent_wavevectors": 2, "frequency_cm-1": 47, "speed_km_per_s": 7.5, "lifetime_ps": 18, "percent_of_heat": 3.4}, {"branch": 3, "at": "q = (0, 1/9, 1/7)", "equivalent_wavevectors": 6, "frequency_cm-1": 85, "speed_km_per_s": 8.1, "lifetime_ps": 3.7, "percent_of_heat": 3.0}, {"branch": 2, "at": "q = (1/9, 0, 0)", "equivalent_wavevectors": 6, "frequency_cm-1": 50, "speed_km_per_s": 5.4, "lifetime_ps": 6.0, "percent_of_heat": 2.7}, {"branch": 1, "at": "q = (1/9, 0, 1/7)", "equivalent_wavevectors": 6, "frequency_cm-1": 48, "speed_km_per_s": 4.4, "lifetime_ps": 8.1, "percent_of_heat": 2.0}, {"branch": 3, "at": "q = (1/9, 0, 1/7)", "equivalent_wavevectors": 6, "frequency_cm-1": 93, "speed_km_per_s": 8.3, "lifetime_ps": 2.1, "percent_of_heat": 1.8}, {"branch": 2, "at": "q = (1/9, 0, 1/7)", "equivalent_wavevectors": 6, "frequency_cm-1": 49, "speed_km_per_s": 4.6, "lifetime_ps": 6.8, "percent_of_heat": 1.8}, {"branch": 4, "at": "q = (1/9, 1/9, 1/7)", "equivalent_wavevectors": 12, "frequency_cm-1": 146, "speed_km_per_s": 6.8, "lifetime_ps": 1.6, "percent_of_heat": 1.5}], "heat_capacity_weighted_anharmonic_linewidth_percent_of_frequency": 3.1, "cubic_forces_at_classical_thermal_displacements_percent_of_harmonic": 17, "four_phonon_percent_of_heat_carrying_phonons_scattering": 18, "tunnelling_percent_of_conductivity": 17}, "ground_state": {"method": "r²SCAN", "program": "dft", "energy_above_hull_meV_per_atom": 28, "magnetic_order": "none"}, "notes_on_the_results": {"notes": ["The conductivity would be 28% higher without four-phonon scattering, and 1% higher in the relaxation-time approximation.", "Our own correction for the longest sound waves, which phono3py's mesh samples poorly, gives 8% of the conductivity.", "The grains' walls are taken to scatter every phonon. The conductivity in grains includes 0.81 W/(m K) of tunnelling, which was calculated again with the walls' scattering added to the modes' widths. The values by axis within one grain include tunnelling.", "Tunnelling isn't calculated again for the mean values without four-phonon scattering and with one isotope of each element, but is held at 0.81 W/(m K).", "By the fitted force constants, the lowest optical mode at Γ is 127 cm⁻¹, moving the atoms mostly perpendicular to c, with 74% of its kinetic energy on O (74% on O2), 15% on C (15% on C2) and 10% on Mg (10% on Mg2); and the lowest mode of the waves that double the cell, at A, is 59 cm⁻¹, moving the atoms mostly perpendicular to c, with 63% of its kinetic energy on O (37% on O2 and 26% on O1), 23% on Mg (23% on Mg2) and 15% on C. A mode can be low because its atoms are heavy, so these shares needn't show which atom is held most loosely.", "A separate calculation of its harmonic spectrum, by frozen waves, found no imaginary mode at its own wavevectors.", "The remaining notes are on the crystal's structure and ground state.", "The crystal lies 28 meV per atom above another structure of this formula, a measured one (COD 9000971) in space group R-3c."]}, "run_times": {"this_property": ["Drawing of randomly displaced supercells: 2 s on 4 vCPUs (AMD EPYC).", "r²SCAN single point, 52 runs: from 4 s (75 atoms, 2×2×2 k-mesh) to 11 s (75 atoms, 6 k-points) on 16 vCPUs, summing to 6.6 min.", "r²SCAN single point, 44 runs: from 8 s (45 atoms, 2×2×2 k-mesh) to 32 s (60 atoms, 2×2×2 k-mesh) on 4 vCPUs, summing to 11 min.", "r²SCAN DFPT permittivity and Born charges with their ground state (15 atoms, 75 k-points, further k-points of its own for the field's response): 8 s on 16 vCPUs (AMD EPYC).", "phono3py and FourPhonon, phonon Boltzmann transport with three-phonon scattering and randomly sampled four-phonon processes, after a fit of force constants to given forces (15 atoms, 567 three-phonon q-points): 4.7 min on 16 vCPUs (AMD EPYC).", "Together these used 3.8 vCPU-hours."]}}